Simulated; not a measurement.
{"formula": "Ba2HgS5", "space_group": "Pnma", "property": "relaxed structure and ground state", "method": {"name": "optB88-vdW", "program": "VASP 6.6.1", "in_general": "The crystal is relaxed with density functional theory in VASP, a plane-wave PAW code, using optB88-vdW, a nonlocal van der Waals functional, with spin. DFT starts from a learned potential's guess (PET-MAD or PET-OMat) where that lies near the starting structure, and from the starting structure too where the guess goes far. A few collinear magnetic orders are tried wherever a moment survives, and the relaxation keeps the starting symmetry unless such an order lowers it. All this is at 0 K, for perfectly ordered crystals, without zero-point energy, spin–orbit coupling or a Hubbard U. VASP gives the energies, forces and stresses, and our own optimiser moves the atoms and the cell, with the stress corrected for the finite cutoff."}, "values": {"volume_Å3_per_atom": 27.71, "density_g_per_cm3": 4.76, "formation_energy_eV_per_atom": -1.286, "band_gap_eV": 1.56, "least_direct_gap_eV": 1.56, "magnetic_order": "none"}, "structure": {"cell": {"a": 12.239, "b": 8.653, "c": 8.372}, "sites": [["Ba", "8d", 0.1883, 0.0067, 0.1438], ["Hg", "4c", 0.4916, 0.25, 0.9834], ["S", "4c", 0.1788, 0.25, 0.444], ["S", "4c", 0.3037, 0.25, 0.9091], ["S", "4c", 0.4733, 0.25, 0.4325], ["S", "8d", 0.0679, 0.5479, 0.8035]], "relaxed_in": "optB88-vdW", "starting_structure": "a measured one from the Crystallography Open Database", "before_relaxation": {"space_group": "Pnma", "cell": {"a": 12.19, "b": 8.677, "c": 8.371}, "sites": [["Ba", "8d", 0.1895, 0.0067, 0.1435], ["Hg", "4c", 0.491, 0.25, 0.9878], ["S", "4c", 0.177, 0.25, 0.4436], ["S", "4c", 0.3062, 0.25, 0.9091], ["S", "4c", 0.4736, 0.25, 0.4327], ["S", "8d", 0.0674, 0.5513, 0.8046]]}}, "measured": ["Measured at an unlisted temperature: a = 12.190 Å, b = 8.677 Å and c = 8.371 Å (Islam et al., Inorganic Chemistry, 2014; COD 4338118). The relaxed volume is 0.1% larger. In the measured cell, the relaxed fractional coordinates put every atom within 0.04 Å of its measured place."], "notes_on_the_results": {"notes": ["Relaxed Ba₂HgS₅: space group Pnma, 32 atoms in the primitive cell, 27.71 Å³ per atom, 4.76 g/cm³", "Neighbours: Ba has 9 S at 3.14 to 3.46 Å. Hg has 2 S at 2.37 and 2.38 Å (180° apart) [2 more S at 3.28 Å]. S1 has 1 Hg at 2.37 Å and 4 Ba (2 at 3.22 and 2 at 3.28 Å). S2 has 1 Hg at 2.38 Å and 4 Ba (2 at 3.14 and 2 at 3.21 Å). S3 has 2 S at 2.12 Å (111° apart) and 4 Ba (2 at 3.43 and 2 at 3.46 Å). S4 has 1 S at 2.12 Å and 3 Ba (1 at 3.19, 1 at 3.24 and 1 at 3.29 Å).", "Formation energy: −1.286 eV per atom, from bcc Ba (space group Im-3m), β-Hg (space group I4/mmm; optB88-vdW puts this form 26 meV per atom lower than α-Hg) and orthorhombic S₈ (space group Fddd).", "Magnetism: no moments survive from a start with parallel spins.", "Band gap (optB88-vdW): 1.56 eV, direct, at a point near k = (0, 0, 0.42). Here k is in the reciprocal axes of the conventional cell."]}, "run_times": {"this_calculation": ["The learned potential PET-MAD, first guess at the structure, which DFT may not use (32 atoms): 11 s on 4 vCPUs (AMD EPYC).", "VASP, optB88-vdW single point, 2 runs (32 atoms): 3.0 min (24 k-points) and 3.1 min (8 k-points, spin-polarised, light settings) on 32 vCPUs (AMD EPYC).", "The learned potential PET-OMat, finite-difference Hessian to precondition DFT's relaxation (32 atoms): 14 s on 4 vCPUs (AMD EPYC).", "VASP, optB88-vdW relaxation (32 atoms, 8 k-points, 4 steps): 7.9 min on 32 vCPUs (AMD EPYC).", "VASP, optB88-vdW single point with band energies (32 atoms, 18 k-points, bands at 59 k-points): 14 min on 32 vCPUs (Intel Xeon).", "Together these used 15 vCPU-hours."]}}